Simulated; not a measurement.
{"formula": "LiYb(CO3)2", "space_group": "C2/c", "property": "relaxed structure and formation energy", "method": {"name": "r²SCAN", "program": "our DFT code", "known_error": "On oxides and halides in our tests, it missed measured formation enthalpies by 0.07 eV per atom and volumes by 1% on average. Its competing phases and elements may have used any of our builds. Put on one zero, their energies agreed within 0.13 meV per atom in nine of ten, but about one magnetic run in fifty ended in another state."}, "notes": ["A learned potential took the relaxation's first steps, and DFT finished it. No distortion of lower symmetry was looked for, except any that an order of spins or orbitals brings, so the crystal may be unstable against one.", "The values with spin–orbit coupling rest on a further run, with no atom moved and the spins started along c. All the others leave it out. In our tests on six compounds, our DFT code and VASP differed by 0.01 eV per atom on average in the coupling's effect on the formation energy.", "The hull is built from a list of measured and predicted phases of these elements, in the same method. Most of those were relaxed by a learned potential and then loosely by DFT, which in a few left the potential's cell as it was.", "A label such as O1 counts that element's sites, in the structure's order.", "The formation energy is relative to bcc Li, fcc Yb, graphite and O₂ molecules.", "Our list of phases has no other structure of this formula, so none was compared.", "r²SCAN binds trivalent Yb too weakly, by about 0.6 eV for each Yb atom beyond its usual error, and divalent YbCl₂ by 0.4, in our tests against measurement. It also puts Yb's filled 4f levels too high, which narrows the gap of a compound of divalent Yb or closes it.", "Beside the open 4f shell of trivalent Ce, Eu or Yb, the gap in r²SCAN usually opens at the 4f levels, and was 4 to 8 times too narrow in our tests on five oxides.", "r²SCAN can choose the wrong magnetic order, or give one to a crystal that really has none."], "structure": {"cell": {"a": 9.585, "b": 7.551, "c": 6.675, "beta": 123.56}, "sites": [["Li", "4e", 0, 0.2484, 0.25], ["Yb", "4e", 0, 0.8089, 0.25], ["C", "8f", 0.2285, 0.4504, 0.6303], ["O", "8f", 0.1177, 0.3312, 0.5638], ["O", "8f", 0.1183, 0.0729, 0.1899], ["O", "8f", 0.1994, 0.4025, 0.0198]], "relaxed_in": "r²SCAN", "before_relaxation": {"source": "a guess, made by putting other elements into another crystal's structure, and relaxing or resizing it with learned potentials", "space_group": "C2/c", "cell": {"a": 9.636, "b": 7.535, "c": 6.709, "beta": 123.69}, "sites": [["Li", "4e", 0, 0.2447, 0.25], ["Yb", "4e", 0, 0.8071, 0.25], ["C", "8f", 0.2267, 0.451, 0.6281], ["O", "8f", 0.1168, 0.3307, 0.5636], ["O", "8f", 0.1194, 0.0709, 0.1918], ["O", "8f", 0.1966, 0.4018, 0.0157]]}}, "values": {"formation_energy_eV_per_atom": -2.169, "energy_above_hull_meV_per_atom": 0, "cohesive_energy_eV_per_atom": 5.76, "band_gap_eV": 0.64, "gap_is_direct": false, "least_direct_gap_eV": 0.7, "density_g_per_cm3": 4.95, "volume_Å3_per_atom": 10.06, "magnetic_order": "antiferromagnetic", "kind_of_order_is_decided_in_this_method": true, "net_moment_μB_per_formula_unit": 0.0, "formation_energy_with_spin_orbit_eV_per_atom": -2.18, "band_gap_with_spin_orbit_eV": 0.64, "dimensions_of_bonding": 3, "is_polar": false, "nearest_neighbours_Å": {"C–O": 1.27, "Li–O": 1.85, "Yb–O": 2.34}, "neighbours": {"Li": "4 O (2 at 1.85 and 2 at 1.92 Å) [LiO₄, with angles of 93, 114 and 141°]", "Yb": "10 O at 2.34 to 2.65 Å", "C": "3 O (1 at 1.27, 1 at 1.28 and 1 at 1.30 Å)", "O1": "1 C at 1.27 Å, 1 Li at 1.85 Å and 1 Yb at 2.34 Å", "O2": "1 C at 1.30 Å, 1 Li at 1.92 Å and 2 Yb at 2.43 and 2.65 Å", "O3": "1 C at 1.28 Å and 2 Yb at 2.37 and 2.50 Å"}, "shortest_distances_of_other_pairs_Å": {"Yb–C": 2.9, "Li–Yb": 3.32}, "lowest_mixture_of_other_formulas": [{"formula": "Yb2O2(CO3)", "space_group": "Cmcm", "share_of_atoms": 0.4, "formation_energy_eV_per_atom": -2.774, "structure_is_by_analogy": true}, {"formula": "CO2", "space_group": "Pa-3", "share_of_atoms": 0.3, "formation_energy_eV_per_atom": -1.365, "structure_is_from": "the Materials Project"}, {"formula": "Li2CO3", "space_group": "C2/c", "share_of_atoms": 0.3, "formation_energy_eV_per_atom": -2.024, "structure_is_from": "the Materials Project"}], "energy_above_that_mixture_meV_per_atom": -43}, "notes_on_the_results": {"notes": ["Through its 4 O, Li shares edges with 3 Yb, and corners with 4 C. Through its 10 O, Yb shares edges with 3 Li, 4 Yb and 2 C, and corners with 6 C. Through its 3 O, C shares an edge with 1 Yb, and corners with 2 Li and 3 Yb.", "The relaxed crystal is itself among the listed phases, one built by analogy with a form of LiLaC₂O₆.", "The band gap is indirect, from the zone-boundary point k = (1, 0, 0) to the zone-boundary point k = (0, 0, 0.5). The least direct gap lies at the zone-boundary point k = (1, 0, 0). Here k is in the reciprocal axes of the conventional cell."]}, "run_times": {"relaxation_and_ground_state": ["The learned potential PET-MAD, first guess at the structure, which DFT may not use (20 atoms): 16 s on 4 vCPUs (AMD EPYC).", "Our DFT code, r²SCAN single point, 5 runs (20 atoms): from 12 s (60 k-points, light settings) to 33 s (60 k-points, spin-polarised, light settings) on 4 vCPUs (Intel Xeon), summing to 2.0 min.", "Our DFT code, r²SCAN single point, 12 runs (spin-polarised): from 9 s (40 atoms, 32 k-points, light settings) to 39 s (20 atoms, 192 k-points) on 16 vCPUs, summing to 3.8 min.", "Our DFT code, r²SCAN relaxation (20 atoms, 105 k-points, spin-polarised, 8 steps): 22 s on 16 vCPUs (Intel Xeon).", "Our DFT code, r²SCAN single point with band energies, 3 runs (20 atoms, spin-polarised): from 23 s (60 k-points, bands at 12 k-points) to 36 s (192 k-points, bands at 10 k-points) on 16 vCPUs, summing to 91 s.", "Our DFT code, r²SCAN+SOC single point with band energies (20 atoms, 60 k-points, bands at 12 k-points): 76 s on 16 vCPUs (Intel Xeon).", "Together these used 2.0 vCPU-hours."]}}